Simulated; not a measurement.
{"formula": "Hf2Fe3Co", "space_group": "R-3m", "property": "plasma frequency and Fermi velocity", "method": {"name": "r²SCAN", "program": "The DFT code and BoltzTraP2 26.3.1", "known_error": "In our tests on 28 metals, its plasma frequencies missed the measured ones by 13% in the median and were mostly too high, most of all in the magnets Fe and FeSn, at 1.7 and 2.6 times the measured."}, "notes": ["BoltzTraP2 interpolated the bands from 231 irreducible k-points. The sums over the Fermi surface are at 300 K, without spin–orbit coupling. The plasma frequency is Drude's, unscreened. All electrons are taken to have one mean free path λ, which isn't calculated. Correlations that make electrons heavier are left out.", "These are the figures of the magnetic order that is given, and can change much with that order.", "The remaining notes are on the crystal's structure and ground state.", "r²SCAN puts the magnetic metals Cr, Fe and Co too low in energy beside many of their compounds, so one that has been made can seem unstable, most of all where that element is among its competing phases.", "r²SCAN can give a metal moments that are too large, or that the real one lacks, and can choose the wrong order."], "values": {"plasma_frequency_eV": 3.92, "rms_fermi_velocity_1e5_m_per_s": 3.97, "resistivity_times_mean_free_path_1e-16_ohm_m2": 13.2, "lowest_plasma_frequency_eV": 3.88, "highest_plasma_frequency_eV": 4.01, "resistivity_times_mean_free_path_along_best_axis_1e-16_ohm_m2": 12.7, "resistivity_times_mean_free_path_along_worst_axis_1e-16_ohm_m2": 13.5, "spin_polarisation_of_current_percent": 16}, "structure": {"cell": {"a": 4.967, "c": 12.081}, "sites": [["Hf", "6c", 0, 0, 0.3747], ["Fe", "9d", 0.5, 0, 0.5], ["Co", "3a", 0, 0, 0]], "relaxed_in": "r²SCAN", "starting_structure": "a calculated one from the Alexandria database"}, "ground_state": {"method": "r²SCAN", "program": "dft", "energy_above_hull_meV_per_atom": 23, "magnetic_order": "ferromagnetic"}, "notes_on_the_results": {"notes": ["The plasma frequency is 3.88 eV in the ab plane and 4.01 along c, with a root mean square of 3.92.", "The resistivity times λ is 13.5 × 10⁻¹⁶ Ω m² in the ab plane and 12.7 along c, with a harmonic mean of 13.2.", "The mean plasma frequency is 2.98 eV for the majority spin and 2.54 eV for the minority spin, which add in squares. In these sums the two spins have 0.22 and 0.32 states per eV and atom, with root-mean-square velocities of 4.76 and 3.34 × 10⁵ m/s. With one relaxation time, the current's spin polarisation is 16%, in favour of the majority spin."]}, "run_times": {"this_property": ["r²SCAN single point with band energies, 3 runs (6 atoms, 1,024 k-points, spin-polarised): from 12 s (bands at 111 k-points) to 19 s (bands at 320 k-points) on 16 vCPUs (AMD EPYC), summing to 46 s.", "BoltzTraP2, band interpolation and Boltzmann transport, 2 runs (6 atoms, 10 bands): 7 s (231 irreducible k-points) and 8 s (111 irreducible k-points) on 4 vCPUs (AMD EPYC).", "Together these used 13 vCPU-minutes."]}}